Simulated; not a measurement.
{"formula": "Ta3V8Sn", "space_group": "P3m1", "property": "Mössbauer parameters", "of": {"nucleus": "119Sn"}, "method": {"name": "r²SCAN", "program": "dft", "known_error": "In our tests its isomer shifts missed 27 measured ones by 0.12 mm/s on average, and its splittings were typically a quarter off, and too large for tin(II)."}, "notes": ["The parameters are for atoms at rest. Velocities are for the γ ray of 23.87 keV. The splitting has the sign of eQVzz, for the excited level's tabulated quadrupole moment Q of −132 mb (Stone, IAEA, INDC(NDS)-0833, 2021).", "The isomer shift is against CaSnO₃ or SnO₂, from the density at the nucleus by a straight line that is fitted to the measured shifts of 27 sites. How well it ranks similar crystals hasn't been tested.", "Spin–orbit coupling is left out, which can move the gradients at and beside Ta and Sn. In our tests it moved some heavy elements' by next to nothing, and Bi's in Bi₂Se₃ by over half."], "values": {"sites": {"Sn": {"isomer_shift_mm_per_s": 1.21, "quadrupole_splitting_mm_per_s": -0.07, "Vzz_1e21_V_per_m2": 0.79, "asymmetry": 0, "Vzz_axis": "along c (towards a neighbouring Ta)"}}}, "structure": {"cell": {"a": 5.028, "c": 8.261}, "sites": [["Ta", "1a", 0, 0, 0], ["Ta", "1a", 0, 0, 0.3675], ["Ta", "1b", "1/3", "2/3", 0.4877], ["V", "1c", "2/3", "1/3", 0.4326], ["V", "1c", "2/3", "1/3", 0.9376], ["V", "3d", 0.4986, 0.5014, 0.1842], ["V", "3d", 0.8365, 0.1635, 0.6748], ["Sn", "1b", "1/3", "2/3", 0.867]], "relaxed_in": "r²SCAN", "starting_structure": "a calculated one from the Alexandria database"}, "ground_state": {"method": "r²SCAN", "program": "dft", "energy_above_hull_meV_per_atom": 77, "magnetic_order": "none"}, "notes_on_the_results": {"notes": ["By Löwdin's projections, Sn's valence shell holds 1.31 s and 3.25 p electrons, of which the p orbital along the axis of Vzz holds 1.07 electrons, and the two across it 1.09 each on average. These counts move charge from anions to cations, so they compare only between sites with like neighbours, and to about 0.03 electron. In our tests an imbalance of under 0.2 electron followed the gradient poorly. In a few test crystals an s electron was worth about +3.6 mm/s of shift, and a p electron −0.4."]}, "run_times": {"this_property": ["r²SCAN single point with electric field gradients (12 atoms, 1,352 k-points): 22 s on 16 vCPUs (AMD EPYC).", "r²SCAN single point with electric field gradients (12 atoms, 576 k-points): 35 s on 4 vCPUs (AMD EPYC).", "r²SCAN single point (12 atoms, 576 k-points): 50 s on 4 vCPUs (AMD EPYC).", "Together these used 12 vCPU-minutes."]}}